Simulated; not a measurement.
{"formula": "ZnSiP2", "space_group": "I-42d", "property": "quasiparticle band gap", "method": {"name": "G₀W₀ from r²SCAN, without phonons or spin–orbit coupling, but for the values that name the coupling", "program": "dft", "known_error": "In our tests on 44 semiconductors without heavy atoms, none an oxide, G₀W₀ from r²SCAN missed the measured band gap by 0.15 eV on average, and was more often too wide."}, "notes": ["For the gap with spin–orbit coupling, each band edge is moved as the coupling moves it in r²SCAN.", "The DFT code gives the quasiparticle levels, and our own scripts extrapolate them in plane waves and k-points and interpolate them onto a denser mesh of k-points."], "values": {"band_gap_eV": 2.19, "gap_type": "direct", "valence_top_at": "Γ", "conduction_bottom_at": "Γ", "least_direct_gap_eV": 2.19, "numerical_error_eV": 0.08, "quasiparticle_weight_at_valence_top": 0.77, "quasiparticle_weight_at_conduction_bottom": 0.8, "gap_between_the_same_states_in_r²SCAN_eV": 1.55, "gap_between_the_same_states_with_bare_exchange_eV": 7.2, "band_gap_with_spin_orbit_eV": 2.19, "least_direct_gap_with_spin_orbit_eV": 2.19}, "measured": ["Measured: band gap 2.07 eV (chalcopyrite, 298 K, pseudodirect, possibly indirect).", "Measured: band gap 2.15 eV (chalcopyrite, single crystal, 77 K, pseudodirect, lowest of three valence bands, polarized optical absorption).", "Measured: smallest direct gap 2.96 eV (298 K).", "Measured: smallest direct gap 3.03 eV (80 K, thermoreflection)."], "structure": {"cell": {"a": 5.377, "c": 10.466}, "sites": [["Zn", "4a", 0, 0, 0], ["Si", "4b", 0, 0, 0.5], ["P", "8d", 0.2668, 0.25, 0.125]], "relaxed_in": "r²SCAN", "starting_structure": "a calculated one from the Open Quantum Materials Database"}, "ground_state": {"method": "r²SCAN", "program": "dft", "energy_above_hull_meV_per_atom": 0, "band_gap_eV": 1.55, "magnetic_order": "none"}, "notes_on_the_results": {"notes": ["On 32 k-points, with the screening and the empty bands cut off at 100 eV, G₀W₀'s gap is an unconverged 1.96 eV. Extrapolating the mesh, from 16 and 32 points, changes that by +0.07 eV. Extrapolating the basis, by runs with harder PAW files and cutoffs of up to 260 eV on a coarser mesh, and by a remainder that is fitted to higher cutoffs in small cells, changes it by +0.15 eV. The numerical error is about ±0.08 eV, mostly from the k-mesh.", "Spin–orbit coupling changes r²SCAN's gap by under 0.02 eV."]}, "run_times": {"this_property": ["G₀W₀@r²SCAN quasiparticle energies with their ground state, 6 runs (8 atoms): from 10 s (4 k-points, 370 bands, 100 eV screening cutoff) to 3.6 min (4 k-points, 1,475 bands, 260 eV screening cutoff) on 4 vCPUs (AMD EPYC), summing to 6.5 min.", "r²SCAN single point with band energies (8 atoms, 75 k-points, bands at 6 k-points): 4 s on 4 vCPUs (AMD EPYC).", "r²SCAN+SOC single point with band energies (8 atoms, 75 k-points, with a search for the band edges): 13 s on 16 vCPUs (AMD EPYC).", "Together these used 30 vCPU-minutes."]}}